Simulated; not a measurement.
{"formula": "Zr6CoPt2", "space_group": "Amm2", "property": "electric field gradients and quadrupole couplings", "method": {"name": "r²SCAN", "program": "dft", "known_error": "These runs use's own PAW data, which differ from the ground state's."}, "notes": ["The gradients are for atoms at rest. Vzz is the tensor's principal value of largest size. A coupling is the size of eQVzz/h, for the isotope's tabulated quadrupole moment Q (Stone, IAEA, INDC(NDS)-0833, 2021). A site's number counts its element's sites in the structure's order.", "Spin–orbit coupling is left out, which can move the gradients at and beside Pt. In our tests it moved some heavy elements' by next to nothing, and Bi's in Bi₂Se₃ by over half.", "We haven't compared a gradient at Pt with measurement, so the known error doesn't cover it.", "The remaining notes are on the crystal's structure and ground state.", "r²SCAN puts the magnetic metals Cr, Fe and Co too low in energy beside many of their compounds, so one that has been made can seem unstable, most of all where that element is among its competing phases."], "caution": "Some of these results are doubtful; see the notes after them.", "values": {"sites": {"Zr1": {"Vzz_1e21_V_per_m2": -1.4, "asymmetry": 0.8, "isotope": "91Zr", "quadrupole_coupling_size_MHz": 5.97, "highest_NQR_line_MHz": 1.63}, "Zr2": {"Vzz_1e21_V_per_m2": -2.51, "asymmetry": 0.19, "isotope": "91Zr", "quadrupole_coupling_size_MHz": 10.7, "highest_NQR_line_MHz": 3.19}, "Zr3": {"Vzz_1e21_V_per_m2": 7.09, "asymmetry": 0.45, "isotope": "91Zr", "quadrupole_coupling_size_MHz": 30.2, "highest_NQR_line_MHz": 8.72}, "Zr4": {"Vzz_1e21_V_per_m2": 4.22, "asymmetry": 0.6, "isotope": "91Zr", "quadrupole_coupling_size_MHz": 18.0, "highest_NQR_line_MHz": 5.08}, "Co": {"Vzz_1e21_V_per_m2": 5.64, "asymmetry": 0.86, "isotope": "59Co", "quadrupole_coupling_size_MHz": 57.2, "highest_NQR_line_MHz": 11.3}, "Pt": {"Vzz_1e21_V_per_m2": 25.5, "asymmetry": 0.92, "Vzz_axis": "along a"}}}, "structure": {"cell": {"a": 3.436, "b": 13.721, "c": 7.512}, "sites": [["Zr", "2a", 0, 0, 0], ["Zr", "2b", 0.5, 0, 0.3531], ["Zr", "4d", 0, 0.194, 0.3505], ["Zr", "4e", 0.5, 0.1285, 0.6942], ["Co", "2a", 0, 0, 0.6231], ["Pt", "4e", 0.5, 0.1609, 0.0588]], "relaxed_in": "r²SCAN", "starting_structure": "a calculated one from the Alexandria database"}, "ground_state": {"method": "r²SCAN", "program": "dft", "energy_above_hull_meV_per_atom": 65, "magnetic_order": "none"}, "notes_on_the_results": {"notes": ["By Löwdin's projections in the DFT code, Pt's d orbitals hold 8.88 electrons, and dxy + dx²−y² − (dxz + dyz)/2 − dz² is −0.10, with z along the axis of Vzz. These counts move charge from anions to cations, so they compare only between sites with like neighbours, and to about 0.03 electron. A positive imbalance makes Vzz more positive, but uneven p orbitals, which aren't counted, often outweigh it.", "The gradient at Pt is what is left of large parts that cancel.", "At Zr1, Zr2, Zr3, Zr4 and Co, a coarser mesh of k-points may change the gradient by up to a quarter, or by 0.04 × 10²¹ V/m² where it is small.", "Where the asymmetry is near 1, Vzz's sign and axis say little."]}, "run_times": {"this_property": ["r²SCAN single point with electric field gradients (9 atoms, 2,176 k-points): 2.5 min on 4 vCPUs (Intel Xeon).", "r²SCAN single point with electric field gradients on a coarser k-mesh as a check (9 atoms, 1,200 k-points): 2.5 min on 4 vCPUs (Intel Xeon).", "r²SCAN single point (9 atoms, 540 k-points): 58 s on 4 vCPUs (AMD EPYC).", "Together these used 24 vCPU-minutes."]}}